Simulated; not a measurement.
{"formula": "La3YO", "space_group": "Pm-3m", "property": "Bader charges", "method": {"name": "r²SCAN+rVV10, with Bader's analysis of the density", "program": "our DFT code", "known_error": "In our tests on over 100 crystals, our DFT code's and VASP's mean charges of an element differed by 0.01 e in the median, and by about 0.3 e at most, in perchlorates, where our DFT code's match a calculation with all the electrons."}, "notes": ["A Bader charge is not an oxidation state: in a salt it's usually smaller, and in an alloy it also counts how the atoms share the space.", "Our own script averages the atoms' charges, and gives any maximum of the density on a bond between two like atoms of a non-metal or metalloid to those atoms.", "Electrons between the atoms, as in an electride, count as an atom's unless the density has a maximum there."], "structure": {"cell": {"a": 5.165}, "sites": [["La", "3c", 0, 0.5, 0.5], ["Y", "1a", 0, 0, 0], ["O", "1b", 0.5, 0.5, 0.5]], "relaxed_in": "r²SCAN+rVV10", "starting_structure": "a calculated one from the Alexandria database"}, "values": {"mean_charges_e": {"La": 0.4, "Y": 0.25, "O": -1.46}, "mean_basin_volumes_Å3": {"La": 31.7, "Y": 29.8, "O": 12.9}}, "ground_state": {"method": "r²SCAN+rVV10", "program": "our DFT code", "energy_above_hull_meV_per_atom": 56, "magnetic_order": "none"}, "run_times": {"this_property": ["Our DFT code, r²SCAN+rVV10 single point with Bader charges (5 atoms, 686 k-points): 14 s on 4 vCPUs (AMD EPYC)."]}}